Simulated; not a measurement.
{"formula": "CaMoO4", "space_group": "I4_1/a", "property": "point defect", "of": {"defect": "Cl on O's site"}, "method": {"name": "HSE06 supercell at one k-point, with the atoms relaxed from where r²SCAN left them after a search in PBEsol, and corrected for its size, with r²SCAN's changes of energy in a larger supercell of 144 atoms", "program": "VASP 6.6.1, with our DFT code for the band gap and the permittivities, and pydefect 0.10.1 for the correction", "known_error": "Twenty donors' levels were 0.13 eV from measured ones on average, but the eight deeper than 0.1 eV were 0.3 off and the worst 1.2; those tests had no larger supercell and no relaxation in the hybrid."}, "notes": ["Charges from +1 to −1 were calculated, in a supercell of 60 atoms whose images lie 10.0 Å apart. There, at one mean-value k-point, away from Γ, VASP relaxed nine defect structures with PBEsol, and then, with r²SCAN, the best at each charge that the defect held. A relaxation stops, often at its first step in the second functional, once it is predicted to gain under 4 meV more in the first or 8 meV in the second, and that gain is counted. One that runs out of steps may have up to 50 meV left. The size correction (after Kumagai and Oba) uses a static permittivity of 9.5 to 11.6 by axis.", "Only the nearest neighbours are listed, so longer bonds may be left out.", "In such a compound of Mo, HSE06's gap may be too wide as well as too narrow, and the levels' depths err with it.", "The remaining notes are on the crystal's structure and ground state.", "In a wide-gap oxide of Ti, V, Nb, Ta, Mo or W, the gap in r²SCAN is typically 0 to 15% below the measured edge of absorption, by our tests."], "caution": "Some of these results are doubtful; see the notes after them.", "values": {"host_band_gap_eV": 5.06, "stable_charges": [1, 0], "further_charges_may_be_stable": true, "transition_levels": [{"charges": "+1/0", "above_valence_band_eV": 3.16, "below_conduction_band_eV": 1.9}], "capture_of_a_carrier": {"charge_before": 0, "captures": "hole", "zero_phonon_line_eV": 3.16, "relaxation_energy_eV": 0.99, "mean_phonon_energy_meV": 84, "huang_rhys_factor": 11.7, "classical_barrier_to_nonradiative_capture_eV": 1.18, "emission_peak_if_radiative_eV": 2.17, "emission_width_at_300_K_eV": 0.71}}, "structure": {"origin_choice": 2, "cell": {"a": 5.226, "c": 11.382}, "sites": [["Ca", "4a", 0, 0.25, 0.125], ["Mo", "4b", 0, 0.25, 0.625], ["O", "16f", 0.1505, 0.0075, 0.7098]], "relaxed_in": "r²SCAN", "starting_structure": "a measured one from the Crystallography Open Database"}, "ground_state": {"method": "r²SCAN", "program": "our DFT code", "energy_above_hull_meV_per_atom": 0, "magnetic_order": "none"}, "notes_on_the_results": {"notes": ["VASP then relaxed the perfect cell and three of the defect's structures in HSE06, on the same lattice. The perfect cell's atoms moved by up to 0.02 Å, which gained 0.24 eV, and the defect's structures were given the same moves beforehand. The valence-band top is the perfect cell's highest level, moved by r²SCAN's step from its k-point to the true top. The gap of 5.06 eV is HSE06's by our DFT code on r²SCAN's structure, plus the 0.18 eV by which relaxing widened it at the cell's k-point.", "A charge of −1 isn't counted, since its last carriers may belong to the host, and stay near the defect only in so small a cell. But it may be a real state of the defect.", "With r²SCAN, VASP also relaxed the states that are stable or nearly so in a larger supercell, of 144 atoms whose images lie 12.5 Å apart, and corrected them likewise. That changed their energies by −0.02 eV at +1 and −0.03 eV at 0. HSE06 wasn't run in that cell, and its energies at those charges are given the same changes.", "As the Fermi level rises through the gap, the defect's charge seems to go from +1 to 0, then −1. (+1/0) lies 3.16 eV above the valence-band top and 1.90 eV below the conduction-band bottom. (0/−1) isn't settled, and came out 5.06 eV above the valence-band top and 0.01 eV below the conduction-band bottom.", "Counting from the valence-band top, the study from r²SCAN's energies, in HSE06's gap of 4.88 eV on r²SCAN's structure, has (+1/0) at 3.23 eV.", "At a charge of +1, it has 1 Mo at 2.36 Å, 2 Ca at 2.68 Å and 2 O at 2.84 to 2.87 Å, where O had 1 Mo at 1.76 Å, 2 Ca at 2.46 Å and 2 O at 2.78 Å. At a charge of 0, with one unpaired electron and 83% of the atoms' spin on one Mo, it has 1 Mo at 2.38 Å, 2 Ca at 2.65 Å and 2 O at 2.85 Å, where O had 1 Mo at 1.76 Å, 2 Ca at 2.46 Å and 2 O at 2.78 Å. At a charge of −1, it has 1 Mo at 2.39 Å, 2 Ca at 2.65 Å and 2 O at 2.83 to 2.88 Å, where O had 1 Mo at 1.76 Å, 2 Ca at 2.46 Å and 2 O at 2.78 Å, and one Mo atom has moved 0.7 Å away from the defect's site.", "The defect's own relaxation in HSE06 gained 0.01 eV at +1, 0.01 eV at 0 and 0.09 eV at −1.", "At a charge of 0 the defect can capture a hole from the valence-band top, which frees 3.16 eV. The atoms then move, by 1.6 amu^½ Å in mass-weighted distance, and give 0.99 eV to phonons, so the emission peaks at 2.17 eV. Of that relaxation, 0.34 eV is the correction for the cell's size, mostly for the ions' polarisation beyond it. The motion and its forces are only those within the cell. By the forces that set off that motion, the phonons' mean energy is 84 meV, and so the Huang–Rhys factor is 12. That makes the band 0.68 eV wide at half its height in the cold, and 0.71 eV at 300 K. The two states' parabolas cross 1.2 eV up, which is the classical barrier to capture without light. Any error in HSE06's gap passes into these energies. Stiff modes rule the phonons' mean energy, so the Huang–Rhys factor is a lower bound. In our one test, HSE06 put the emission of C in GaN 0.6 eV too low.", "At a charge of −1 the extra electrons spread widely from each of the search's usual starting structures that settled in PBEsol, whose conduction band lies too low. So three distorted starting structures were relaxed again at a k-point where that band lies 0.17 eV higher. None gave a settled structure with those electrons localised in the gap. A DX centre isn't ruled out.", "The remaining notes are on the crystal's structure and ground state.", "Learned potentials relaxed some other structures of this formula and put them higher, and DFT didn't calculate them, so one may still be lower."]}, "run_times": {"this_property": ["Our DFT code, r²SCAN single point (12 atoms, 75 k-points): 8 s on 4 vCPUs (AMD EPYC).", "Our DFT code, HSE06 single point with band energies (12 atoms, 32 k-points, bands at 2 k-points): 21 s on 16 vCPUs (AMD EPYC).", "Our DFT code, r²SCAN single point with band energies (12 atoms, 128 k-points, bands at 4 k-points): 6 s on 4 vCPUs (AMD EPYC).", "Our DFT code, r²SCAN DFPT Γ-point phonons, permittivity and Born charges with their ground state (12 atoms, 75 k-points, further k-points of its own for the field's response): 16 s on 16 vCPUs (AMD EPYC).", "pydefect, finite-size charge corrections, 14 runs: 1 to 3 s each on 4 vCPUs, summing to 35 s.", "Its runs, timed or not, include those on the perfect crystal, and the semilocal search for the defect's structures."]}}